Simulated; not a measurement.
{"material": "amorphous Y₀.₆Hf₀.₄O₁.₇ on monolayer MoS₂", "family": "amorphous insulators on monolayer channels", "design": {"channel": "MoS2", "host": "Y", "guest": "Hf", "share": 0.4, "nitrogen": 0}, "what": "one periodic stack of amorphous Y₀.₆Hf₀.₄O₁.₇ and monolayer MoS₂, with two interfaces", "formula": "Hf16Mo12Y24H8O72S24", "method": "A stack is periodic, with one perfect trigonal prismatic sheet of 12 formula units between the two faces of a film of the insulator. The film was melted and quenched alone by the learned potential PET-MAD, with every mass set to 25 u, and four hydrogens on each face, which extra anions balance (two H₂O in an oxide). Restraints kept it within 21 Å, the anions apart, and each hydrogen on an anion near its face. That potential, with D3's dispersion, laid the sheet on the film and set the stack's height. Then r²SCAN+rVV10 relaxed its atoms for up to about eight steps at Γ, and r²SCAN at one other k-point lined up the sheet and the film's middle by the potentials at their atoms. The insulator's edges are medians over 6 cells of the glass alone, which PET-MAD quenched and r²SCAN relaxed. They are from PBE0 with 1/ε∞ of exact exchange, in one snapshot of PET-MAD's zero-point and 300 K vibrations. The sheet is cut from the 2H crystal, as r²SCAN+rVV10 relaxes that. Its edges are the free sheet's in HSE06, each moved as spin–orbit coupling moves r²SCAN's. The code is our DFT code, but for the crystal, the spin–orbit shifts and the glass's ε∞, which are VASP's.", "check_against_measurements": {"summary": "This method failed its check, against 20 barriers for holes by photoemission on MoS₂ and WS₂ of one or more layers. A change of insulator was 1.31 eV off (root mean square), where 0.5 was allowed and predicting no change gives 1.28. The values were 1.0 eV off, and the worst, one each of TiO₂ and ZnO, 2.5 eV. Three changes of channel on silica were 0.95 eV off, against 0.57. Six conduction edges by internal photoemission were from 0.4 eV too low to 1.4 eV too high. These figures are from before hydrogen was tethered to the anions in the melt. The channel's gap, which the barrier for electrons subtracts, is unchecked, as are the density, the permittivity and the bonds.", "properties": {}}, "caveats": ["The barriers rest on the dipoles of the film's faces, which the potential and the assumed amount of hydrogen set, and the standard errors leave that out. The potential feels no long-range field, and nothing keeps a film unpolarised. So a stack's barriers are for the film's middle, between faces whose own can differ by 2 eV. An insulator that is grown on a sheet may meet it quite differently, and its screening of the sheet's gap isn't included.", "A stack has a gap if r²SCAN gives it over 0.3 eV at its one k-point. The others are averaged in, and the mean is unsound if they are the majority.", "By our own rule, a cell is partly crystallised if its cations' strongest Bragg peak is over half a perfect crystal's. Glassy ones have 0.15 to 0.4 of it, and some lie between.", "The hybrid's gaps of these glasses can miss those of real films by about 2 eV either way. Silica's is 9.9 eV against a measured 8.9 (Afanas'ev and Stesmans, 2000).", "The quick quench leaves defects in some films, such as molecules of water, or silicon with under four anions."], "this_stack": {"electron_barrier_ev": 3.131, "hole_barrier_ev": 0.778, "r2scan_gap_at_one_k_point_ev": 1.753}, "mean_of_all_stacks": {"electron_barrier_ev": 3.19, "hole_barrier_ev": 0.718, "percent_with_a_gap": 100.0}, "partly_crystallised": false, "strongest_bragg_peak_of_the_cations": 0.353, "closest_pair_across_without_hydrogen": {"atoms": "S–O", "angstrom": 2.88}, "hydrogens_on_no_anion": 0, "oxygens_with_two_or_more_hydrogens": 0, "quench_ps": 14.4, "structure_from_learned_potential": {"lattice_angstrom": [[11.0, 0.0, 0.0], [-5.5, 9.526, 0.0], [0.0, 0.0, 24.012]], "sites_fractional": [["Mo", 0.1566, 0.6454, 0.0524], ["S", 0.8209, 0.3068, 0.9892], ["S", 0.8214, 0.3103, 0.1177], ["Mo", 0.3216, 0.9775, 0.0526], ["S", 0.9894, 0.6474, 0.9892], ["S", 0.9883, 0.6448, 0.1175], ["Mo", 0.1546, 0.1443, 0.0524], ["S", 0.8222, 0.8103, 0.9877], ["S", 0.821, 0.812, 0.1173], ["Mo", 0.3224, 0.4769, 0.0517], ["S", 0.9883, 0.144, 0.9873], ["S", 0.9876, 0.1433, 0.1172], ["Mo", 0.4881, 0.8113, 0.052], ["S", 0.1538, 0.4768, 0.9878], ["S", 0.1553, 0.4757, 0.116], ["Mo", 0.4854, 0.3087, 0.0532], ["S", 0.1546, 0.9776, 0.988], ["S", 0.1553, 0.9787, 0.1177], ["Mo", 0.6538, 0.645, 0.0529], ["S", 0.321, 0.3096, 0.9872], ["S", 0.3201, 0.3109, 0.1173], ["Mo", 0.8209, 0.9776, 0.052], ["S", 0.4889, 0.6453, 0.9873], ["S", 0.4871, 0.6443, 0.1169], ["Mo", 0.6534, 0.1423, 0.053], ["S", 0.3218, 0.8117, 0.9871], ["S", 0.3228, 0.8122, 0.1171], ["Mo", 0.8205, 0.4766, 0.053], ["S", 0.4877, 0.1435, 0.9881], ["S", 0.487, 0.1435, 0.118], ["Mo", 0.9887, 0.8127, 0.0534], ["S", 0.65, 0.4763, 0.9897], ["S", 0.6537, 0.4775, 0.1177], ["Mo", 0.9878, 0.3088, 0.0527], ["S", 0.654, 0.9775, 0.9869], ["S", 0.6548, 0.9771, 0.1172], ["Y", 0.1919, 0.6746, 0.5439], ["O", 0.016, 0.2644, 0.8071], ["Y", 0.5907, 0.7403, 0.8176], ["Y", 0.6129, 0.5564, 0.6823], ["Hf", 0.0527, 0.1741, 0.4565], ["O", 0.4629, 0.8404, 0.8536], ["Y", 0.5501, 0.0455, 0.8113], ["O", 0.9959, 0.8379, 0.5263], ["Y", 0.3973, 0.543, 0.4336], ["Y", 0.2361, 0.3515, 0.5592], ["O", 0.6293, 0.081, 0.4938], ["Hf", 0.4014, 0.1999, 0.445], ["O", 0.8243, 0.4752, 0.8942], ["Y", 0.2635, 0.7401, 0.8143], ["O", 0.2302, 0.534, 0.5996], ["O", 0.8921, 0.7112, 0.4105], ["O", 0.1287, 0.5326, 0.7104], ["O", 0.4277, 0.7133, 0.7533], ["Y", 0.9142, 0.8834, 0.7208], ["O", 0.6165, 0.7248, 0.4463], ["Y", 0.2329, 0.3272, 0.8051], ["O", 0.0519, 0.5354, 0.3464], ["Y", 0.9581, 0.3949, 0.8539], ["O", 0.1543, 0.8362, 0.8587], ["O", 0.1513, 0.8246, 0.3802], ["Y", 0.8838, 0.6462, 0.5813], ["O", 0.3337, 0.7982, 0.3082], ["O", 0.5259, 0.0631, 0.2643], ["O", 0.6029, 0.8166, 0.2606], ["Y", 0.2891, 0.9421, 0.6786], ["O", 0.4067, 0.1774, 0.6976], ["O", 0.0993, 0.2694, 0.6414], ["O", 0.3799, 0.3381, 0.396], ["O", 0.9015, 0.2857, 0.5704], ["Y", 0.626, 0.2548, 0.6692], ["O", 0.9596, 0.5694, 0.8059], ["O", 0.7042, 0.6176, 0.5325], ["O", 0.8974, 0.9586, 0.4267], ["O", 0.4411, 0.5044, 0.5217], ["O", 0.6902, 0.4487, 0.6121], ["O", 0.0238, 0.5882, 0.6195], ["O", 0.6801, 0.7467, 0.733], ["O", 0.5251, 0.6814, 0.6437], ["O", 0.8591, 0.3308, 0.6878], ["Hf", 0.1833, 0.0113, 0.5428], ["Y", 0.92, 0.2847, 0.3581], ["O", 0.3352, 0.5281, 0.344], ["Y", 0.4308, 0.1665, 0.2999], ["Y", 0.6969, 0.9704, 0.4369], ["Hf", 0.33, 0.876, 0.4177], ["O", 0.5912, 0.3297, 0.4809], ["O", 0.1849, 0.3784, 0.4719], ["O", 0.8846, 0.1975, 0.4472], ["Hf", 0.2626, 0.2292, 0.6771], ["Y", 0.9242, 0.7131, 0.8657], ["O", 0.206, 0.6769, 0.4484], ["O", 0.7592, 0.2563, 0.8096], ["Hf", 0.5401, 0.3923, 0.5532], ["O", 0.1925, 0.5264, 0.8538], ["Hf", 0.5619, 0.9365, 0.3079], ["O", 0.5978, 0.0634, 0.712], ["O", 0.06, 0.1245, 0.5377], ["O", 0.2629, 0.8897, 0.5804], ["Hf", 0.2052, 0.5713, 0.2982], ["O", 0.6201, 0.9559, 0.6047], ["O", 0.5291, 0.1775, 0.5862], ["O", 0.6943, 0.9615, 0.7819], ["O", 0.7059, 0.6223, 0.841], ["O", 0.9605, 0.8858, 0.8104], ["O", 0.3364, 0.9546, 0.7747], ["O", 0.4186, 0.5089, 0.85], ["O", 0.1147, 0.3616, 0.2839], ["Y", 0.7922, 0.3135, 0.4924], ["O", 0.42, 0.7898, 0.5207], ["Hf", 0.2454, 0.3117, 0.3248], ["O", 0.7687, 0.9037, 0.5258], ["O", 0.7401, 0.0735, 0.3466], ["Hf", 0.5983, 0.8796, 0.6941], ["Y", 0.8489, 0.1668, 0.748], ["O", 0.8461, 0.7006, 0.6643], ["Y", 0.9478, 0.587, 0.715], ["Hf", 0.3238, 0.6013, 0.6847], ["O", 0.3395, 0.4253, 0.7212], ["O", 0.072, 0.2037, 0.3718], ["Y", 0.5637, 0.729, 0.5543], ["Hf", 0.8119, 0.7722, 0.4727], ["O", 0.1871, 0.6401, 0.2243], ["Y", 0.0573, 0.9526, 0.3717], ["O", 0.2529, 0.1637, 0.8454], ["O", 0.4291, 0.0893, 0.3828], ["O", 0.8237, 0.0036, 0.6777], ["O", 0.1752, 0.0752, 0.4438], ["Hf", 0.1749, 0.9872, 0.804], ["Y", 0.6745, 0.4126, 0.8194], ["Hf", 0.4902, 0.9925, 0.5543], ["O", 0.6957, 0.4438, 0.73], ["O", 0.3382, 0.2239, 0.5251], ["O", 0.3793, 0.8051, 0.6657], ["Y", 0.8626, 0.0703, 0.5891], ["O", 0.214, 0.1098, 0.309], ["O", 0.8467, 0.4034, 0.4092], ["O", 0.496, 0.8645, 0.3899], ["O", 0.4112, 0.3769, 0.6202], ["O", 0.1791, 0.0546, 0.6247], ["O", 0.4272, 0.3612, 0.2736], ["O", 0.09, 0.8234, 0.7245], ["Hf", 0.0198, 0.4037, 0.6349], ["O", 0.9605, 0.5586, 0.5035], ["Hf", 0.9998, 0.6082, 0.4183], ["O", 0.5093, 0.2121, 0.8499], ["O", 0.1367, 0.1131, 0.7411], ["O", 0.3419, 0.9946, 0.4854], ["H", 0.6123, 0.814, 0.221], ["H", 0.492, 0.4579, 0.2678], ["H", 0.2937, 0.8241, 0.2777], ["H", 0.1295, 0.5885, 0.1934], ["H", 0.4114, 0.1926, 0.8548], ["H", 0.2761, 0.5373, 0.8726], ["H", 0.4693, 0.4928, 0.8791], ["H", 0.7752, 0.4461, 0.9291]]}, "structure_after_r2scan": {"lattice_angstrom": [[11.0, 0.0, 0.0], [-5.5, 9.526, 0.0], [0.0, 0.0, 24.012]], "sites_fractional": [["Mo", 0.1295, 0.6259, 0.0589], ["S", 0.7951, 0.2892, 0.9947], ["S", 0.7946, 0.2923, 0.124], ["Mo", 0.2949, 0.9582, 0.0584], ["S", 0.9645, 0.629, 0.9946], ["S", 0.9613, 0.6256, 0.1234], ["Mo", 0.1283, 0.1256, 0.0587], ["S", 0.7956, 0.7924, 0.9933], ["S", 0.7939, 0.7918, 0.1237], ["Mo", 0.2952, 0.4581, 0.0583], ["S", 0.9617, 0.1254, 0.9937], ["S", 0.9614, 0.1245, 0.1242], ["Mo", 0.4613, 0.7921, 0.0582], ["S", 0.1271, 0.4574, 0.9938], ["S", 0.1293, 0.4581, 0.1234], ["Mo", 0.4605, 0.2908, 0.0585], ["S", 0.1284, 0.9595, 0.9935], ["S", 0.1291, 0.9594, 0.124], ["Mo", 0.628, 0.6252, 0.0583], ["S", 0.2945, 0.2913, 0.9932], ["S", 0.295, 0.2919, 0.1238], ["Mo", 0.7946, 0.9589, 0.0586], ["S", 0.4615, 0.6253, 0.9931], ["S", 0.4617, 0.6255, 0.1235], ["Mo", 0.6272, 0.1243, 0.0591], ["S", 0.2949, 0.7919, 0.993], ["S", 0.2954, 0.7921, 0.1237], ["Mo", 0.795, 0.4589, 0.0584], ["S", 0.4612, 0.1244, 0.9933], ["S", 0.4605, 0.1248, 0.1238], ["Mo", 0.9623, 0.7935, 0.0592], ["S", 0.6262, 0.4576, 0.9938], ["S", 0.628, 0.4584, 0.1234], ["Mo", 0.9619, 0.2911, 0.0593], ["S", 0.628, 0.9589, 0.9934], ["S", 0.6274, 0.9579, 0.1239], ["Y", 0.1989, 0.6824, 0.5451], ["O", 0.0304, 0.2799, 0.8052], ["Y", 0.6014, 0.7506, 0.8144], ["Y", 0.6206, 0.5645, 0.6792], ["Hf", 0.0596, 0.1775, 0.4533], ["O", 0.48, 0.855, 0.8526], ["Y", 0.5628, 0.0572, 0.8074], ["O", 0.0029, 0.8461, 0.5246], ["Y", 0.3991, 0.5504, 0.4311], ["Y", 0.2417, 0.3583, 0.5567], ["O", 0.6291, 0.0853, 0.4896], ["Hf", 0.4082, 0.207, 0.4446], ["O", 0.8266, 0.4736, 0.8955], ["Y", 0.2804, 0.7522, 0.8152], ["O", 0.2372, 0.5404, 0.5987], ["O", 0.9128, 0.7226, 0.4099], ["O", 0.1362, 0.5399, 0.7095], ["O", 0.4364, 0.7234, 0.7517], ["Y", 0.9228, 0.8911, 0.718], ["O", 0.6239, 0.7317, 0.443], ["Y", 0.2413, 0.3249, 0.8021], ["O", 0.0668, 0.5319, 0.3484], ["Y", 0.9669, 0.4079, 0.8496], ["O", 0.1574, 0.8376, 0.8579], ["O", 0.1768, 0.8294, 0.3781], ["Y", 0.8902, 0.6524, 0.5787], ["O", 0.3721, 0.7696, 0.2759], ["O", 0.5236, 0.0545, 0.2628], ["O", 0.6786, 0.8592, 0.263], ["Y", 0.3017, 0.9525, 0.6778], ["O", 0.4162, 0.1881, 0.6968], ["O", 0.1051, 0.2753, 0.6401], ["O", 0.3866, 0.3431, 0.3952], ["O", 0.9063, 0.2916, 0.5695], ["Y", 0.6356, 0.265, 0.6677], ["O", 0.9502, 0.5736, 0.8041], ["O", 0.7104, 0.628, 0.5303], ["O", 0.905, 0.9639, 0.4219], ["O", 0.4465, 0.5142, 0.5193], ["O", 0.6966, 0.4576, 0.6096], ["O", 0.0299, 0.5946, 0.6185], ["O", 0.6895, 0.754, 0.7309], ["O", 0.5329, 0.6896, 0.6414], ["O", 0.8673, 0.3384, 0.687], ["Hf", 0.1901, 0.0188, 0.5417], ["Y", 0.9222, 0.2885, 0.3603], ["O", 0.3377, 0.5293, 0.3422], ["Y", 0.4354, 0.162, 0.3016], ["Y", 0.701, 0.9743, 0.434], ["Hf", 0.3448, 0.8812, 0.4231], ["O", 0.5989, 0.3376, 0.48], ["O", 0.1897, 0.3821, 0.4695], ["O", 0.8888, 0.199, 0.4474], ["Hf", 0.2706, 0.237, 0.6748], ["Y", 0.9276, 0.7176, 0.8643], ["O", 0.2148, 0.6787, 0.4502], ["O", 0.77, 0.264, 0.806], ["Hf", 0.5473, 0.405, 0.5505], ["O", 0.1937, 0.5483, 0.8629], ["Hf", 0.5768, 0.9369, 0.3037], ["O", 0.6019, 0.0694, 0.709], ["O", 0.0676, 0.1316, 0.5352], ["O", 0.2722, 0.8979, 0.5804], ["Hf", 0.206, 0.5666, 0.2925], ["O", 0.6271, 0.9604, 0.6015], ["O", 0.5393, 0.1849, 0.5853], ["O", 0.7056, 0.9717, 0.778], ["O", 0.7053, 0.6243, 0.8433], ["O", 0.9641, 0.8873, 0.8085], ["O", 0.3452, 0.9626, 0.7747], ["O", 0.416, 0.5188, 0.8461], ["O", 0.1404, 0.3683, 0.2724], ["Y", 0.7967, 0.318, 0.4922], ["O", 0.4287, 0.803, 0.5146], ["Hf", 0.2558, 0.3164, 0.3222], ["O", 0.7764, 0.9124, 0.5215], ["O", 0.74, 0.0834, 0.3473], ["Hf", 0.6066, 0.888, 0.6911], ["Y", 0.8632, 0.1755, 0.7452], ["O", 0.8564, 0.7088, 0.6623], ["Y", 0.9565, 0.5971, 0.7122], ["Hf", 0.3314, 0.6085, 0.6836], ["O", 0.348, 0.4332, 0.7192], ["O", 0.0815, 0.2183, 0.369], ["Y", 0.5709, 0.7393, 0.5512], ["Hf", 0.82, 0.7803, 0.4697], ["O", 0.1256, 0.6168, 0.2262], ["Y", 0.0693, 0.9503, 0.3702], ["O", 0.2585, 0.1641, 0.8452], ["O", 0.4382, 0.0933, 0.385], ["O", 0.8324, 0.0113, 0.6748], ["O", 0.182, 0.0797, 0.4417], ["Hf", 0.1803, 0.9886, 0.8027], ["Y", 0.6855, 0.4216, 0.8161], ["Hf", 0.4973, 0.0019, 0.5532], ["O", 0.7042, 0.4535, 0.7274], ["O", 0.345, 0.2326, 0.524], ["O", 0.3866, 0.8116, 0.6634], ["Y", 0.8713, 0.0775, 0.5862], ["O", 0.2211, 0.1114, 0.3088], ["O", 0.8556, 0.4113, 0.4098], ["O", 0.4935, 0.8626, 0.3827], ["O", 0.4172, 0.384, 0.6179], ["O", 0.1868, 0.0623, 0.6238], ["O", 0.4435, 0.3603, 0.2743], ["O", 0.1008, 0.8341, 0.724], ["Hf", 0.0264, 0.4096, 0.6337], ["O", 0.969, 0.5661, 0.5031], ["Hf", 0.0143, 0.6129, 0.4185], ["O", 0.5215, 0.2219, 0.849], ["O", 0.1452, 0.1215, 0.7405], ["O", 0.3463, 0.0049, 0.4873], ["H", 0.6681, 0.8251, 0.2256], ["H", 0.5165, 0.4573, 0.2733], ["H", 0.3388, 0.811, 0.2488], ["H", 0.0413, 0.5456, 0.209], ["H", 0.4234, 0.1994, 0.8547], ["H", 0.2791, 0.5445, 0.8713], ["H", 0.477, 0.5072, 0.8718], ["H", 0.7602, 0.4333, 0.9256]]}, "definitions": "The barrier for holes is the channel's valence edge less the insulator's, and that for electrons is the insulator's conduction edge less the channel's. By our own rule, the glass's valence edge passes over one filled level for every 20 anions, which in oxides usually puts it 0.2 to 0.7 eV under the highest, and with nitrogen can put it further. Its conduction edge passes over up to as many empty levels that are spread over fewer than ten atoms.", "run_times": ["r²SCAN and HSE06 on the channel in our DFT code, 2 runs (3 to 12 atoms): 8 to 30 s each on 16 vCPUs (AMD EPYC, Intel Xeon).", "melt, quench and vibrations of the glass with PET-MAD, 6 runs (100 atoms): 817 to 2,435 s each on 4 vCPUs (AMD EPYC, Intel Xeon).", "r²SCAN relaxation of the glass in our DFT code, 6 runs (100 atoms): 162 to 617 s each on 16 vCPUs (AMD EPYC, Intel Xeon).", "levels of the glass in our DFT code, once with HSE06 and twice with dielectric-dependent PBE0, 6 runs (100 atoms): 438 to 1,400 s each on 16 vCPUs (AMD EPYC, Intel Xeon).", "melt and quench of the film with PET-MAD, 16 runs (120 atoms): 1,309 to 3,450 s each on 4 vCPUs (AMD EPYC).", "relaxation of the sheet on the film with PET-MAD and D3, 16 runs (156 atoms): 370 to 601 s each on 4 vCPUs (AMD EPYC).", "r²SCAN+rVV10 relaxation of the stack in our DFT code, 16 runs (156 atoms): 68 to 135 s each on 16 vCPUs (AMD EPYC, Intel Xeon)."]}